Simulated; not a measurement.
{"formula": "Ta2Se", "space_group": "P4/nmm", "property": "electron–phonon coupling and superconductivity", "method": {"name": "Harmonic phonons and their coupling to the electrons by linear response in PBEsol, with spin–orbit coupling, and then the isotropic Eliashberg equations, with an assumed μ* of 0.13, the conventional value (arXiv:cond-mat/9604124), which we take at the phonons' root mean square energy", "program": "dft", "known_error": "In our tests on 11 heavy superconductors it gave 0.4 to 3.4 times the measured transition temperatures, and typically 0.8 times."}, "notes": ["The mesh of phonons stands for a supercell 17 Å wide. The electrons' smearing of 0.4 eV, with which the phonons were calculated, can hide a weak charge-density wave. For the sums over the Fermi surface, the phonons and their coupling were interpolated onto a much denser mesh.", "Our own script gets the gap at 0 K, which is Δ and not 2Δ, from the isotropic transition by Mitrović's fit, the coherence length from that gap, and the penetration depth from λ and the plasma energy, as means over directions for a crystal without defects.", "It's in PBEsol since the DFT code's linear response in r²SCAN doesn't take spin–orbit coupling."], "caution": "Some of these results are doubtful; see the notes after them.", "values": {"electron_phonon_coupling_lambda": 0.7, "lambda_by_the_element_that_moves": {"Ta": 0.51, "Se": 0.19}, "three_lowest_branches_share_of_lambda_percent": 40, "most_strongly_coupled_share_of_the_zone_that_gives_half_of_lambda_percent": 37, "superconducting_temperature_K": 3.6, "superconducting_temperature_at_other_mu_star_K": {"0.10": 4.8, "0.16": 2.5}, "superconducting_temperature_anisotropic_K": 3.8, "superconducting_temperature_by_mcmillans_formula_K": 3.9, "superconducting_temperature_by_allen_and_dynes_formula_K": 4.0, "superconducting_gap_meV": 0.55, "gap_spread_percent": 43, "london_penetration_depth_nm": 110, "coherence_length_nm": 49, "sommerfeld_coefficient_with_phonon_enhancement_mJ_per_K2_per_mol_of_formula_units": 9.1, "states_of_both_spins_at_fermi_level_per_eV_per_atom": 0.76, "plasma_energy_eV": 2.3, "root_mean_square_fermi_speed_1e6_m_per_s": 0.22, "coupling_weighted_logarithmic_mean_phonon_energy_meV": 13, "coupling_weighted_root_mean_square_phonon_energy_meV": 15, "lambda_times_mean_square_phonon_energy_meV2": 160, "phonon_energy_below_which_half_of_lambda_lies_meV": 13, "highest_phonon_energy_meV": 27}, "measured": ["The measured electron–phonon coupling is 0.61, by McMillan's formula from the critical temperature, on a polycrystal (Gui et al., arXiv:2006.11895, 2020).", "The measured superconducting critical temperature is 3.8 K, by susceptibility, resistivity and heat capacity, on a polycrystal (Gui et al., arXiv:2006.11895, 2020).", "The measured Sommerfeld coefficient is 12.4 mJ/K² per mole of formula units, from the low-temperature heat capacity, on a polycrystal (Gui et al., arXiv:2006.11895, 2020).", "The coupling isn't measured directly. It is fitted to a tunnelling spectrum, or worked out from the critical temperature with an assumed Coulomb repulsion.", "A measured coefficient includes the enhancement of the electrons' mass by phonons and by spin fluctuations.", "Measured: Sommerfeld coefficient 4.13 mJ/(K² mol of atoms) (from the low-temperature heat capacity, on a polycrystal).", "Measured: electron–phonon coupling constant 0.61 (layered tetragonal, tP6, ceramic, by McMillan's formula, heat capacity with McMillan equation)."], "structure": {"origin_choice": 2, "cell": {"a": 3.367, "c": 9.983}, "sites": [["Ta", "2c", 0.25, 0.25, 0.0763], ["Ta", "2c", 0.25, 0.25, 0.7605], ["Se", "2c", 0.25, 0.25, 0.3606]], "relaxed_in": "r²SCAN+rVV10", "starting_structure": "a measured one from the Crystallography Open Database"}, "ground_state": {"method": "r²SCAN+rVV10", "program": "dft", "energy_above_hull_meV_per_atom": 0, "magnetic_order": "none"}, "notes_on_the_results": {"notes": ["The values aren't for the structure given, but for the one to which it relaxes again in PBEsol without dispersion forces or spin–orbit coupling, where its volume is 2.0% smaller.", "The density of states is averaged over much less than 0.1 eV, and a mean over that range differs from it.", "The anisotropic transition temperature is from equations that let the gap vary over the Fermi surface, and follow the density of states away from the Fermi level. At a quarter of that temperature, the middle 90% of the states at the Fermi level have gaps of 0.45 to 0.70 meV, a spread of 43% of their mean.", "With an eighth of the points on the mesh for the Fermi surface, λ comes out 7% lower, and the transition 0.7 K lower. That is usually mostly the coarser mesh's own error, and no error bar. The full mesh's density of states is within 3% of the converged one. There were 2 runs, in which the phonons' mesh, the k-points and the Fermi surface's mesh stood for supercells of the following widths. At 13, 27 and 81 Å, the softest phonons depended much on their interpolation, and λ was 0.69. The run at 17, 35 and 104 Å gave this result. At q = (0, 0, 0.5) and q = (0.5, 0.5, 0.5) in the reciprocal axes of the cell that is given, where a distortion would double the primitive cell, the phonons are merely interpolated, so an instability there could be missed.", "The Fermi level lies on a narrow peak, where the density of states is 30% above its mean over about 0.2 eV either way. The smeared phonons don't feel that peak, and scattering would wash it out, so λ may be too high.", "The remaining notes are on the crystal's structure and ground state.", "Learned potentials relaxed some other structures of this formula and put them higher, and DFT didn't calculate them, so one may still be lower."]}, "run_times": {"this_property": ["PBEsol single point (6 atoms, 100 k-points): 5 s on 4 vCPUs (AMD EPYC).", "PBEsol relaxation, 2 runs (6 atoms): 13 s (324 k-points, 8 steps) and 14 s (768 k-points, 6 steps) on 4 vCPUs (AMD EPYC).", "PBEsol+SOC DFPT electron–phonon coupling with its ground state, Boltzmann resistivity and Eliashberg equations, 2 runs (6 atoms): 59 min (128 k-points, 16-point q-mesh, 3,456-point fine k- and q-mesh) and 6.0 h (288 k-points, 36-point q-mesh, 7,776-point fine k- and q-mesh) on 60 vCPUs (Intel Xeon).", "Together these used 422 vCPU-hours."]}}